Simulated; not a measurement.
{"formula": "MnNi7", "space_group": "Fm-3m", "property": "plasma frequency and Fermi velocity", "method": {"name": "r²SCAN", "program": "The DFT code and BoltzTraP2 26.3.1", "known_error": "In our tests on 28 metals, its plasma frequencies missed the measured ones by 13% in the median and were mostly too high, most of all in the magnets Fe and FeSn, at 1.7 and 2.6 times the measured."}, "notes": ["BoltzTraP2 interpolated the bands from 511 irreducible k-points. The sums over the Fermi surface are at 300 K, without spin–orbit coupling. The plasma frequency is Drude's, unscreened. All electrons are taken to have one mean free path λ, which isn't calculated. Correlations that make electrons heavier are left out.", "These are the figures of the magnetic order that is given, and can change much with that order.", "The remaining notes are on the crystal's structure and ground state.", "r²SCAN can give a metal moments that are too large, or that the real one lacks, and can choose the wrong order."], "structure": {"cell": {"a": 7.025}, "sites": [["Mn", "4a", 0, 0, 0], ["Ni", "4b", 0.5, 0.5, 0.5], ["Ni", "24d", 0, 0.25, 0.25]], "relaxed_in": "r²SCAN", "starting_structure": "a calculated one from the Alexandria database"}, "values": {"plasma_frequency_eV": 6.35, "rms_fermi_velocity_1e5_m_per_s": 4.2, "resistivity_times_mean_free_path_1e-16_ohm_m2": 6.42, "spin_polarisation_of_current_percent": 39}, "ground_state": {"method": "r²SCAN", "program": "dft", "energy_above_hull_meV_per_atom": 17, "magnetic_order": "ferromagnetic"}, "notes_on_the_results": {"notes": ["The mean plasma frequency is 5.30 eV for the majority spin and 3.50 eV for the minority spin, which add in squares. In these sums the two spins have 0.15 and 0.80 states per eV and atom, with root-mean-square velocities of 8.78 and 2.52 × 10⁵ m/s. With one relaxation time, the current's spin polarisation is 39%, in favour of the majority spin."]}, "run_times": {"this_property": ["r²SCAN single point with band energies, 2 runs (8 atoms, 1,024 k-points, spin-polarised): 14 s (bands at 45 k-points) and 16 s (bands at 84 k-points) on 4 vCPUs (AMD EPYC).", "r²SCAN single point with band energies, 6 runs (8 atoms, 1,024 k-points, spin-polarised): from 11 s (bands at 256 k-points) to 17 s (bands at 320 k-points) on 16 vCPUs (AMD EPYC), summing to 79 s.", "BoltzTraP2, band interpolation and Boltzmann transport, 4 runs (8 atoms, 15 bands): from 39 s (84 irreducible k-points) to 45 s (511 irreducible k-points) on 4 vCPUs (AMD EPYC), summing to 2.8 min.", "Together these used 34 vCPU-minutes."]}}